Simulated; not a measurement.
{"series": "Permittivity and gap: perovskite SrHfO₃, as a (hkl) film at −2% biaxial strain", "what_changes": "the film's plane", "about": "These values are gathered from the members' own records, and the series may have further members that aren't given here. A pair of members is compared in the methods that have both. The methods disagree on it if two put it in opposite orders, each by more than any stated margin, and it's otherwise too close to tell if one is within that margin. Signs are counted likewise. A percentage is null where the mean size is within the margin. Agreement between methods doesn't show that they're right.", "quantities": [{"quantity": "1000 over the static permittivity normal to the film", "methods_and_checks": ["DFT in VASP at 0 K, in small ordered cells, from structures that the learned potential PET-MAD proposed. Each functional has its own relaxations. A ferroelectric cell's permittivity is that of one frozen domain. So a dopant or strain that makes it more polar can lower it here, and yet raise it at room temperature, by bringing the Curie point nearer. No such permittivity has a check against measurements. Of the checks against measurements that bear on such cells, r²SCAN+rVV10 passed 2 and missed 1, as the members' records say."], "members": [{"member": "(001)", "r²SCAN+rVV10": 30.6, "PBEsol": 28.3, "LDA": 30.5}, {"member": "(110)", "r²SCAN+rVV10": 35.7, "PBEsol": 33.6, "LDA": 36.2}, {"member": "(111)", "r²SCAN+rVV10": 36.2, "PBEsol": 33.6, "LDA": 36.0}], "agreement": {"margin": 0.5, "all methods": {"on_each_member's_sign": {"agree": 3, "disagree": 0}, "on_each_pair's_order": {"agree": 2, "disagree": 0, "too_close_to_tell": 1}}, "PBEsol against r²SCAN+rVV10": {"on_each_member's_sign": {"agree": 3, "disagree": 0}, "on_each_pair's_order": {"agree": 2, "disagree": 0, "too_close_to_tell": 1}, "mean_difference": -2.33, "mean_absolute_difference_as_percent_of_the_mean_size": 6.8, "mean_absolute_difference_in_changes_between_members_as_percent_of_their_mean_size": 8.9}, "LDA against r²SCAN+rVV10": {"on_each_member's_sign": {"agree": 3, "disagree": 0}, "on_each_pair's_order": {"agree": 2, "disagree": 0, "too_close_to_tell": 1}, "mean_difference": 0.0667, "mean_absolute_difference_as_percent_of_the_mean_size": 0.8, "mean_absolute_difference_in_changes_between_members_as_percent_of_their_mean_size": 12.5}}}, {"quantity": "1000 over the mean static permittivity", "methods_and_checks": ["DFT in VASP at 0 K, in small ordered cells, from structures that the learned potential PET-MAD proposed. Each functional has its own relaxations. A ferroelectric cell's permittivity is that of one frozen domain. So a dopant or strain that makes it more polar can lower it here, and yet raise it at room temperature, by bringing the Curie point nearer. No such permittivity has a check against measurements. Of the checks against measurements that bear on such cells, r²SCAN+rVV10 passed 2 and missed 1, as the members' records say."], "members": [{"member": "(001)", "r²SCAN+rVV10": 37.5, "PBEsol": 35.4, "LDA": 37.7}, {"member": "(110)", "r²SCAN+rVV10": 42.0, "PBEsol": 38.9, "LDA": 41.3}, {"member": "(111)", "r²SCAN+rVV10": 41.2, "PBEsol": 38.1, "LDA": 40.3}], "agreement": {"margin": 0.5, "all methods": {"on_each_member's_sign": {"agree": 3, "disagree": 0}, "on_each_pair's_order": {"agree": 3, "disagree": 0}}, "PBEsol against r²SCAN+rVV10": {"on_each_member's_sign": {"agree": 3, "disagree": 0}, "on_each_pair's_order": {"agree": 3, "disagree": 0}, "mean_difference": -2.77, "mean_absolute_difference_as_percent_of_the_mean_size": 6.9, "mean_absolute_difference_in_changes_between_members_as_percent_of_their_mean_size": 22.2}, "LDA against r²SCAN+rVV10": {"on_each_member's_sign": {"agree": 3, "disagree": 0}, "on_each_pair's_order": {"agree": 3, "disagree": 0}, "mean_difference": -0.467, "mean_absolute_difference_as_percent_of_the_mean_size": 1.5, "mean_absolute_difference_in_changes_between_members_as_percent_of_their_mean_size": 24.4}}}, {"quantity": "the permittivity between fields of ±1 MV/cm normal to the film", "methods_and_checks": ["DFT in VASP at 0 K, in small ordered cells, from structures that the learned potential PET-MAD proposed. Each functional has its own relaxations. For such cells it has no check against measurements."], "members": [{"member": "(001)", "r²SCAN+rVV10": 32.4, "PBEsol": 35.4, "LDA": 32.8}, {"member": "(110)", "r²SCAN+rVV10": 27.9, "PBEsol": 29.8, "LDA": 27.7}, {"member": "(111)", "r²SCAN+rVV10": 27.7, "PBEsol": 29.8, "LDA": 27.8}], "agreement": {"margin": 1.0, "all methods": {"on_each_member's_sign": {"agree": 3, "disagree": 0}, "on_each_pair's_order": {"agree": 2, "disagree": 0, "too_close_to_tell": 1}}, "PBEsol against r²SCAN+rVV10": {"on_each_member's_sign": {"agree": 3, "disagree": 0}, "on_each_pair's_order": {"agree": 2, "disagree": 0, "too_close_to_tell": 1}, "mean_difference": 2.33, "mean_absolute_difference_as_percent_of_the_mean_size": 8.0, "mean_absolute_difference_in_changes_between_members_as_percent_of_their_mean_size": 23.4}, "LDA against r²SCAN+rVV10": {"on_each_member's_sign": {"agree": 3, "disagree": 0}, "on_each_pair's_order": {"agree": 2, "disagree": 0, "too_close_to_tell": 1}, "mean_difference": 0.1, "mean_absolute_difference_as_percent_of_the_mean_size": 0.8, "mean_absolute_difference_in_changes_between_members_as_percent_of_their_mean_size": 12.8}}}, {"quantity": "the gap, in eV", "methods_and_checks": ["DFT in VASP at 0 K, in small ordered cells, from structures that the learned potential PET-MAD proposed. Each functional has its own relaxations, but for the hybrids and any G₀W₀, which are on the r²SCAN+rVV10 structures. Of the checks against measurements that bear on such cells, HSE06 passed 1 and missed none, as the members' records say."], "members": [{"member": "(001)", "r²SCAN+rVV10": 4.8, "PBEsol": 4.19, "LDA": 4.15, "HSE06": 5.89, "dielectric-dependent hybrid": 6.41}, {"member": "(110)", "r²SCAN+rVV10": 4.86, "PBEsol": 4.25, "LDA": 4.21, "HSE06": 5.97, "dielectric-dependent hybrid": 6.49}, {"member": "(111)", "r²SCAN+rVV10": 4.76, "PBEsol": 4.15, "LDA": 4.11, "HSE06": 5.86, "dielectric-dependent hybrid": 6.38}], "agreement": {"margin": 0.02, "all methods": {"on_each_member's_sign": {"agree": 3, "disagree": 0}, "on_each_pair's_order": {"agree": 3, "disagree": 0}}, "PBEsol against r²SCAN+rVV10": {"on_each_member's_sign": {"agree": 3, "disagree": 0}, "on_each_pair's_order": {"agree": 3, "disagree": 0}, "mean_difference": -0.61, "mean_absolute_difference_as_percent_of_the_mean_size": 12.7, "mean_absolute_difference_in_changes_between_members_as_percent_of_their_mean_size": 0.0}, "LDA against r²SCAN+rVV10": {"on_each_member's_sign": {"agree": 3, "disagree": 0}, "on_each_pair's_order": {"agree": 3, "disagree": 0}, "mean_difference": -0.65, "mean_absolute_difference_as_percent_of_the_mean_size": 13.5, "mean_absolute_difference_in_changes_between_members_as_percent_of_their_mean_size": 0.0}, "HSE06 against r²SCAN+rVV10": {"on_each_member's_sign": {"agree": 3, "disagree": 0}, "on_each_pair's_order": {"agree": 3, "disagree": 0}, "mean_difference": 1.1, "mean_absolute_difference_as_percent_of_the_mean_size": 22.9, "mean_absolute_difference_in_changes_between_members_as_percent_of_their_mean_size": 20.0}, "dielectric-dependent hybrid against r²SCAN+rVV10": {"on_each_member's_sign": {"agree": 3, "disagree": 0}, "on_each_pair's_order": {"agree": 3, "disagree": 0}, "mean_difference": 1.62, "mean_absolute_difference_as_percent_of_the_mean_size": 33.7, "mean_absolute_difference_in_changes_between_members_as_percent_of_their_mean_size": 20.0}}}]}